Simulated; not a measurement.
{"material": "amorphous Ge₂₁As₂₀S₅₉", "nominal_atomic_percent": {"As": 20.0, "Ge": 21.0, "S": 59.0}, "how_its_cells_were_made": "A learned potential (a NEP) cooled 6 melts of about 100 atoms (starting temperature 1200 K) at 0.7 K/ps, under 0.3 GPa, and another, PET-MAD, annealed them. VASP, in r²SCAN+rVV10 without spin, then relaxed each glass's atoms and volume at 0 K. The melts were cooled under a load, which was chosen to bring six trial glasses near their measured densities. So fast a quench leaves more disorder than a real glass has, and the composition may really crystallise or unmix.", "cell": "Number 2 of 6. One cell's values scatter about the glass's.", "atoms_in_the_cell": {"As": 20, "Ge": 21, "S": 59}, "structure": {"method": "A learned potential's quench, last relaxed in r²SCAN+rVV10 by our DFT code.", "cubic_cell_side_angstrom": 13.969, "positions_angstrom": {"As": [[10.43, 11.05, 4.45], [6.27, 4.4, 13.53], [7.65, 8.09, 1.92], [8.63, 13.96, 8.45], [12.29, 12.6, 8.5], [13.15, 10.85, 10.04], [2.19, 1.48, 2.77], [10.04, 13.1, 2.94], [8.15, 1.32, 13.51], [6.63, 10.89, 7.56], [2.92, 0.25, 0.69], [7.24, 6.13, 6.43], [11.45, 10.88, 11.89], [7.06, 11.65, 1.71], [12.01, 4.94, 12.97], [1.27, 9.67, 3.06], [0.82, 12.16, 11.38], [11.83, 5.92, 6.92], [10.49, 13.43, 10.04], [6.76, 6.44, 12.08]], "Ge": [[12.75, 9.31, 5.84], [3.52, 12.62, 7.99], [11.48, 1.5, 1.04], [6.16, 11.72, 9.83], [4.78, 9.38, 12.13], [10.1, 7.62, 7.35], [10.21, 4.08, 6.82], [2.1, 10.43, 0.23], [10.76, 8.21, 13.91], [1.04, 4.91, 11.39], [3.49, 6.42, 10.86], [5.64, 0.7, 2.81], [10.87, 9.06, 3.1], [3.92, 6.49, 5.5], [13.33, 2.64, 5.74], [0.41, 1.61, 12.83], [10.29, 5.43, 9.83], [0.89, 1.02, 7.58], [8.3, 2.8, 1.57], [2.06, 4.54, 4.19], [2.42, 9.5, 6.36]], "S": [[5.17, 0.48, 0.64], [13.8, 4.12, 4.14], [2.61, 1.77, 13.02], [13.74, 0.18, 9.29], [1.42, 11.66, 1.95], [9.01, 7.16, 9.23], [12.7, 11.31, 4.86], [5.16, 12.32, 6.54], [5.54, 5.86, 10.24], [6.73, 10.18, 11.36], [1.93, 5.64, 9.47], [11.17, 8.63, 11.77], [3.22, 4.43, 6.1], [8.55, 4.54, 5.4], [11.14, 2.24, 5.92], [9.98, 5.39, 11.99], [2.94, 3.57, 2.37], [1.77, 11.3, 7.56], [13.46, 13.56, 12.7], [9.52, 3.56, 8.88], [13.49, 6.39, 12.07], [3.08, 0.84, 7.85], [2.15, 8.5, 1.3], [12.04, 13.5, 1.97], [11.25, 9.52, 7.51], [12.3, 7.8, 4.29], [8.38, 8.06, 6.02], [3.82, 0.62, 4.07], [3.15, 10.04, 4.34], [5.3, 7.61, 13.4], [9.47, 7.32, 2.94], [3.91, 8.01, 7.18], [9.69, 11.41, 10.57], [11.86, 9.68, 1.19], [8.56, 8.66, 13.89], [7.64, 10.03, 3.19], [11.4, 6.2, 0.75], [0.57, 8.33, 6.73], [2.46, 6.72, 3.83], [10.4, 1.53, 13.05], [6.82, 12.93, 3.55], [0.41, 3.2, 7.6], [12.35, 5.84, 9.1], [9.13, 12.31, 1.02], [7.27, 2.88, 12.14], [6.74, 2.59, 3.18], [7.01, 13.79, 10.0], [5.95, 6.41, 4.57], [3.99, 12.1, 10.11], [8.04, 4.9, 0.87], [13.52, 2.44, 0.77], [2.83, 5.31, 12.68], [10.33, 2.7, 2.53], [0.03, 2.93, 11.05], [4.09, 11.08, 13.42], [8.53, 11.98, 7.3], [3.22, 8.65, 10.73], [0.56, 10.28, 12.63], [0.15, 0.55, 5.53]]}}, "density": {"method": "The volume that VASP's r²SCAN+rVV10 gave after the learned potential's quench.", "known_error": "It was about 4% under the measured density in 32 chalcogenide glasses and films.", "g_per_cm3": 2.99}, "thermal_conductivity": {"method": "Calculated by the harmonic theory of Allen and Feldman, in r²SCAN+rVV10 without spin, by our plane-wave PAW DFT code. That relaxed the cell's atoms again at its volume, to 0.003 eV/Å, and found its force constants by perturbation theory, at 300 eV and Γ. They were interpolated to 4×4×4 wavevectors, with the long-ranged forces of the Born charges. A mode's diffusivity sums its couplings to the others by the heat flux, and we gave that sum's delta function a Gaussian's standard deviation of 0.58 meV, which is four spacings of the lower half of the modes. The modes have Bose–Einstein statistics, and the structure is frozen at every temperature. Anharmonicity, the long free paths of sound waves, any electrons' heat and a film's interfaces are left out.", "known_error": "It usually reads low, and it failed its check on changes. For about 35 chalcogenide glasses and films at room temperature, it gave a median of about 0.75 of the measured value, and 0.6 to 1.15 for eight in ten. Most bulk selenides read about 0.7, as did Ge₂Sb₂Te₅, the best-measured film, while one laboratory's films and two Te-rich glasses mostly read high. It followed the changes among bulk Ge–Ga–Se glasses, but among like tellurides it did worse than assuming none. Other temperatures are unchecked, and many such glasses soften or crystallise below 600 K.", "at_300_k_w_per_m_k": 0.201, "along_x_y_and_z_at_300_k_w_per_m_k": [0.245, 0.199, 0.158], "by_temperature_w_per_m_k": {"100 K": 0.157, "150 K": 0.178, "200 K": 0.189, "250 K": 0.196, "300 K": 0.201, "400 K": 0.205, "500 K": 0.207, "600 K": 0.209}}, "dielectric_response": {"method": "Perturbation theory in r²SCAN+rVV10 by our DFT code, on one shifted k-point, with the ions' part from the harmonic modes at Γ. One soft mode can dominate that part in a cell.", "known_error": "These weren't checked against measurements, and defect levels in a quenched cell's gap can inflate them. In 99 chalcogenide cells the electronic constant was a median 6% above that of a method in VASP, and the static one 9%.", "electronic_dielectric_constant": 5.23, "static_dielectric_constant": 7.09, "mean_born_charges_e": {"As": 1.17, "Ge": 2.62, "S": -1.33}}, "run_times": ["r²SCAN+rVV10 relaxation, perturbation theory with a field and Allen–Feldman sums in our DFT code (100 atoms): 588 s on 16 vCPUs (AMD EPYC)."]}